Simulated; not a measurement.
{"series": "Core levels of the products of the adsorption of AcOH on the close-packed faces of bare metals", "what_changes": "the metal", "about": "These values are gathered from the members' own records, and the series may have further members that aren't given here. A pair of members is compared in the methods that have both. The methods disagree on it if two put it in opposite orders, each by more than any stated margin, and it's otherwise too close to tell if one is within that margin. Signs are counted likewise. A percentage is null where the mean size is within the margin. Agreement between methods doesn't show that they're right.", "quantities": [{"quantity": "O 1s binding energy from the Fermi level, in eV", "methods_and_checks": ["Plane-wave PAW DFT in VASP 6.6.1, as the difference of total energies with and without a core hole, corrected on a surface for the hole's periodic images. Each functional takes the same structure, which r²SCAN+rVV10 in our DFT code relaxed, mostly from a learned potential's proposal. Each element's binding energies are tied to one measured line, so the functionals' agreement on their size shows little, and it's their changes between members that test them. The runs have a frozen core, and on our test molecules r²SCAN's 2p shifts of Al, Si, P and S were on average 6 to 7% larger than all-electron PySCF's, by up to 0.6 eV, and some metals' were off by as large a share or more. A small shift whose initial- and final-state parts nearly cancel can be off by a larger one. A member with unlike atoms of an element gives the sort that its note names. Unless the quantity names an element, that atom can be of another element from one member to the next, as the one that binds comes first. Outside metals each face has its own zero, its vacuum level, so a change of binding energy between faces includes that of their potentials, and spectra wouldn't show it as it stands. Members can differ in their site and coverage, and their own records have the known errors."], "members": [{"member": "bare Ti(0001)", "note": "1s of O in OH, bonded to H, and to 3 Ti of the surface; its sort is unchecked against measurements", "r²SCAN": 532.82, "RPBE": 532.71, "PBEsol": 532.84}, {"member": "bare Ta(110)", "note": "1s of O in C2H3O, bonded to C, and to 3 Ta of the surface", "r²SCAN": 532.05, "RPBE": 532.07, "PBEsol": 532.26}, {"member": "bare W(110)", "note": "1s of O, bonded to 3 W of the surface; its sort is unchecked against measurements", "r²SCAN": 530.46, "RPBE": 530.55, "PBEsol": 530.76}]}, {"quantity": "shift from free AcOH's O bonded to H and C, in eV", "methods_and_checks": ["Plane-wave PAW DFT in VASP 6.6.1, as the difference of total energies with and without a core hole, corrected on a surface for the hole's periodic images. Each functional takes the same structure, which r²SCAN+rVV10 in our DFT code relaxed, mostly from a learned potential's proposal. Each element's binding energies are tied to one measured line, so the functionals' agreement on their size shows little, and it's their changes between members that test them. The runs have a frozen core, and on our test molecules r²SCAN's 2p shifts of Al, Si, P and S were on average 6 to 7% larger than all-electron PySCF's, by up to 0.6 eV, and some metals' were off by as large a share or more. A small shift whose initial- and final-state parts nearly cancel can be off by a larger one. A member with unlike atoms of an element gives the sort that its note names. Unless the quantity names an element, that atom can be of another element from one member to the next, as the one that binds comes first. Outside metals each face has its own zero, its vacuum level, so a change of binding energy between faces includes that of their potentials, and spectra wouldn't show it as it stands. Members can differ in their site and coverage, and their own records have the known errors."], "members": [{"member": "bare Ti(0001)", "note": "1s of O in OH, bonded to H, and to 3 Ti of the surface; counted from free AcOH's O bonded to H and C; its sort is unchecked against measurements", "r²SCAN": -2.75, "RPBE": -2.99, "PBEsol": -2.81}, {"member": "bare Ta(110)", "note": "1s of O in OH, bonded to H, and to 3 Ta of the surface; counted from free AcOH's O bonded to H and C", "r²SCAN": -2.48, "RPBE": -2.64, "PBEsol": -2.43}, {"member": "bare W(110)", "note": "1s of O in C2H4O, bonded to H and C, and to W of the surface; counted from free AcOH's O bonded to H and C; its sort is unchecked against measurements", "r²SCAN": -2.37, "RPBE": -2.48, "PBEsol": -2.28}], "agreement": {"margin": 0.1, "all methods": {"on_each_member's_sign": {"agree": 3, "disagree": 0}, "on_each_pair's_order": {"agree": 3, "disagree": 0}}, "RPBE against r²SCAN": {"on_each_member's_sign": {"agree": 3, "disagree": 0}, "on_each_pair's_order": {"agree": 3, "disagree": 0}, "mean_difference": -0.17, "mean_absolute_difference_as_percent_of_the_mean_size": 6.7, "mean_absolute_difference_in_changes_between_members_as_percent_of_their_mean_size": 34.2}, "PBEsol against r²SCAN": {"on_each_member's_sign": {"agree": 3, "disagree": 0}, "on_each_pair's_order": {"agree": 3, "disagree": 0}, "mean_difference": 0.0267, "mean_absolute_difference_as_percent_of_the_mean_size": 2.6, "mean_absolute_difference_in_changes_between_members_as_percent_of_their_mean_size": 39.5}}}, {"quantity": "C 1s binding energy from the Fermi level, in eV", "methods_and_checks": ["Plane-wave PAW DFT in VASP 6.6.1, as the difference of total energies with and without a core hole, corrected on a surface for the hole's periodic images. Each functional takes the same structure, which r²SCAN+rVV10 in our DFT code relaxed, mostly from a learned potential's proposal. Each element's binding energies are tied to one measured line, so the functionals' agreement on their size shows little, and it's their changes between members that test them. The runs have a frozen core, and on our test molecules r²SCAN's 2p shifts of Al, Si, P and S were on average 6 to 7% larger than all-electron PySCF's, by up to 0.6 eV, and some metals' were off by as large a share or more. A small shift whose initial- and final-state parts nearly cancel can be off by a larger one. A member with unlike atoms of an element gives the sort that its note names. Unless the quantity names an element, that atom can be of another element from one member to the next, as the one that binds comes first. Outside metals each face has its own zero, its vacuum level, so a change of binding energy between faces includes that of their potentials, and spectra wouldn't show it as it stands. Members can differ in their site and coverage, and their own records have the known errors."], "members": [{"member": "bare Ti(0001)", "note": "1s of C in C2H3O, bonded to O and C, and to 3 Ti of the surface; its sort is unchecked against measurements", "r²SCAN": 284.36, "RPBE": 284.42, "PBEsol": 284.64}, {"member": "bare Ta(110)", "note": "1s of C in C2H3O, bonded to O and C, and to 3 Ta of the surface", "r²SCAN": 284.63, "RPBE": 284.7, "PBEsol": 284.9}, {"member": "bare W(110)", "note": "1s of C in C2H4O, bonded to O and C, and to 3 W of the surface; its sort is unchecked against measurements", "r²SCAN": 284.75, "RPBE": 284.81, "PBEsol": 285.0}], "agreement": {"margin": 0.1, "all methods": {"on_each_member's_sign": {"agree": 3, "disagree": 0}, "on_each_pair's_order": {"agree": 2, "disagree": 0, "too_close_to_tell": 1}}, "RPBE against r²SCAN": {"on_each_member's_sign": {"agree": 3, "disagree": 0}, "on_each_pair's_order": {"agree": 3, "disagree": 0}, "mean_difference": 0.0633, "mean_absolute_difference_as_percent_of_the_mean_size": 0.0, "mean_absolute_difference_in_changes_between_members_as_percent_of_their_mean_size": 2.6}, "PBEsol against r²SCAN": {"on_each_member's_sign": {"agree": 3, "disagree": 0}, "on_each_pair's_order": {"agree": 2, "disagree": 0, "too_close_to_tell": 1}, "mean_difference": 0.267, "mean_absolute_difference_as_percent_of_the_mean_size": 0.1, "mean_absolute_difference_in_changes_between_members_as_percent_of_their_mean_size": 7.7}}}, {"quantity": "shift from free AcOH's C bonded to 2 O and C, in eV", "methods_and_checks": ["Plane-wave PAW DFT in VASP 6.6.1, as the difference of total energies with and without a core hole, corrected on a surface for the hole's periodic images. Each functional takes the same structure, which r²SCAN+rVV10 in our DFT code relaxed, mostly from a learned potential's proposal. Each element's binding energies are tied to one measured line, so the functionals' agreement on their size shows little, and it's their changes between members that test them. The runs have a frozen core, and on our test molecules r²SCAN's 2p shifts of Al, Si, P and S were on average 6 to 7% larger than all-electron PySCF's, by up to 0.6 eV, and some metals' were off by as large a share or more. A small shift whose initial- and final-state parts nearly cancel can be off by a larger one. A member with unlike atoms of an element gives the sort that its note names. Unless the quantity names an element, that atom can be of another element from one member to the next, as the one that binds comes first. Outside metals each face has its own zero, its vacuum level, so a change of binding energy between faces includes that of their potentials, and spectra wouldn't show it as it stands. Members can differ in their site and coverage, and their own records have the known errors."], "members": [{"member": "bare Ti(0001)", "note": "1s of C in C2H3O, bonded to O and C, and to 3 Ti of the surface; counted from free AcOH's C bonded to 2 O and C; its sort is unchecked against measurements", "r²SCAN": -6.34, "RPBE": -6.23, "PBEsol": -6.03}, {"member": "bare Ta(110)", "note": "1s of C in C2H3O, bonded to O and C, and to 3 Ta of the surface; counted from free AcOH's C bonded to 2 O and C", "r²SCAN": -5.74, "RPBE": -5.61, "PBEsol": -5.38}, {"member": "bare W(110)", "note": "1s of C in C2H4O, bonded to O and C, and to 3 W of the surface; counted from free AcOH's C bonded to 2 O and C; its sort is unchecked against measurements", "r²SCAN": -5.59, "RPBE": -5.48, "PBEsol": -5.25}], "agreement": {"margin": 0.1, "all methods": {"on_each_member's_sign": {"agree": 3, "disagree": 0}, "on_each_pair's_order": {"agree": 3, "disagree": 0}}, "RPBE against r²SCAN": {"on_each_member's_sign": {"agree": 3, "disagree": 0}, "on_each_pair's_order": {"agree": 3, "disagree": 0}, "mean_difference": 0.117, "mean_absolute_difference_as_percent_of_the_mean_size": 2.0, "mean_absolute_difference_in_changes_between_members_as_percent_of_their_mean_size": 2.7}, "PBEsol against r²SCAN": {"on_each_member's_sign": {"agree": 3, "disagree": 0}, "on_each_pair's_order": {"agree": 3, "disagree": 0}, "mean_difference": 0.337, "mean_absolute_difference_as_percent_of_the_mean_size": 5.7, "mean_absolute_difference_in_changes_between_members_as_percent_of_their_mean_size": 6.7}}}, {"quantity": "shift from free AcOH's O bonded to C, in eV", "methods_and_checks": ["Plane-wave PAW DFT in VASP 6.6.1, as the difference of total energies with and without a core hole, corrected on a surface for the hole's periodic images. Each functional takes the same structure, which r²SCAN+rVV10 in our DFT code relaxed, mostly from a learned potential's proposal. Each element's binding energies are tied to one measured line, so the functionals' agreement on their size shows little, and it's their changes between members that test them. The runs have a frozen core, and on our test molecules r²SCAN's 2p shifts of Al, Si, P and S were on average 6 to 7% larger than all-electron PySCF's, by up to 0.6 eV, and some metals' were off by as large a share or more. A small shift whose initial- and final-state parts nearly cancel can be off by a larger one. A member with unlike atoms of an element gives the sort that its note names. Unless the quantity names an element, that atom can be of another element from one member to the next, as the one that binds comes first. Outside metals each face has its own zero, its vacuum level, so a change of binding energy between faces includes that of their potentials, and spectra wouldn't show it as it stands. Members can differ in their site and coverage, and their own records have the known errors."], "members": [{"member": "bare Ti(0001)", "note": "1s of O in C2H3O, bonded to C, and to 3 Ti of the surface; counted from free AcOH's O bonded to C; its sort is unchecked against measurements", "RPBE": -1.6, "PBEsol": -1.39}, {"member": "bare Ta(110)", "note": "1s of O in C2H3O, bonded to C, and to 3 Ta of the surface; counted from free AcOH's O bonded to C", "RPBE": -1.36, "PBEsol": -1.12}, {"member": "bare W(110)", "note": "1s of O, bonded to 3 W of the surface; counted from free AcOH's O bonded to C; its sort is unchecked against measurements", "r²SCAN": -2.81, "RPBE": -2.86, "PBEsol": -2.59}]}, {"quantity": "shift from free AcOH's C bonded to 3 H and C, in eV", "methods_and_checks": ["Plane-wave PAW DFT in VASP 6.6.1, as the difference of total energies with and without a core hole, corrected on a surface for the hole's periodic images. Each functional takes the same structure, which r²SCAN+rVV10 in our DFT code relaxed, mostly from a learned potential's proposal. Each element's binding energies are tied to one measured line, so the functionals' agreement on their size shows little, and it's their changes between members that test them. The runs have a frozen core, and on our test molecules r²SCAN's 2p shifts of Al, Si, P and S were on average 6 to 7% larger than all-electron PySCF's, by up to 0.6 eV, and some metals' were off by as large a share or more. A small shift whose initial- and final-state parts nearly cancel can be off by a larger one. A member with unlike atoms of an element gives the sort that its note names. Unless the quantity names an element, that atom can be of another element from one member to the next, as the one that binds comes first. Outside metals each face has its own zero, its vacuum level, so a change of binding energy between faces includes that of their potentials, and spectra wouldn't show it as it stands. Members can differ in their site and coverage, and their own records have the known errors."], "members": [{"member": "bare Ti(0001)", "note": "1s of C in C2H3O, bonded to 3 H and C; counted from free AcOH's C bonded to 3 H and C; its sort is unchecked against measurements", "r²SCAN": -2.0, "RPBE": -2.14, "PBEsol": -2.04}, {"member": "bare Ta(110)", "note": "1s of C in C2H3O, bonded to 3 H and C; counted from free AcOH's C bonded to 3 H and C", "r²SCAN": -1.94, "RPBE": -2.04, "PBEsol": -1.92}, {"member": "bare W(110)", "note": "1s of C in C2H4O, bonded to 3 H and C, and to W of the surface; counted from free AcOH's C bonded to 3 H and C; its sort is unchecked against measurements", "r²SCAN": -1.81, "RPBE": -1.94, "PBEsol": -1.77}], "agreement": {"margin": 0.1, "all methods": {"on_each_member's_sign": {"agree": 3, "disagree": 0}, "on_each_pair's_order": {"agree": 1, "disagree": 0, "too_close_to_tell": 2}}, "RPBE against r²SCAN": {"on_each_member's_sign": {"agree": 3, "disagree": 0}, "on_each_pair's_order": {"agree": 1, "disagree": 0, "too_close_to_tell": 2}, "mean_difference": -0.123, "mean_absolute_difference_as_percent_of_the_mean_size": 6.4, "mean_absolute_difference_in_changes_between_members_as_percent_of_their_mean_size": 21.1}, "PBEsol against r²SCAN": {"on_each_member's_sign": {"agree": 3, "disagree": 0}, "on_each_pair's_order": {"agree": 2, "disagree": 0, "too_close_to_tell": 1}, "mean_difference": 0.00667, "mean_absolute_difference_as_percent_of_the_mean_size": 1.7, "mean_absolute_difference_in_changes_between_members_as_percent_of_their_mean_size": 42.1}}}, {"quantity": "shift from the substrate's own line, of a surface atom that the species has changed, in eV", "methods_and_checks": ["Plane-wave PAW DFT in VASP 6.6.1, as the difference of total energies with and without a core hole, corrected on a surface for the hole's periodic images. Each functional takes the same structure, which r²SCAN+rVV10 in our DFT code relaxed, mostly from a learned potential's proposal. Each element's binding energies are tied to one measured line, so the functionals' agreement on their size shows little, and it's their changes between members that test them. The runs have a frozen core, and on our test molecules r²SCAN's 2p shifts of Al, Si, P and S were on average 6 to 7% larger than all-electron PySCF's, by up to 0.6 eV, and some metals' were off by as large a share or more. A small shift whose initial- and final-state parts nearly cancel can be off by a larger one. A member with unlike atoms of an element gives the sort that its note names. Unless the quantity names an element, that atom can be of another element from one member to the next, as the one that binds comes first. Outside metals each face has its own zero, its vacuum level, so a change of binding energy between faces includes that of their potentials, and spectra wouldn't show it as it stands. Members can differ in their site and coverage, and their own records have the known errors."], "members": [{"member": "bare Ti(0001)", "note": "2p3/2 of surface Ti bonded to 9 Ti, and to O of the species; its sort is unchecked against measurements", "r²SCAN": 0.09, "RPBE": 0.09, "PBEsol": 0.09}, {"member": "bare Ta(110)", "note": "4f7/2 of surface Ta bonded to 10 Ta, and to 2 O and C of the species", "r²SCAN": 0.81, "RPBE": 0.76, "PBEsol": 0.75}, {"member": "bare W(110)", "note": "4f7/2 of surface W bonded to 10 W, and to O of the species; its sort is unchecked against measurements", "r²SCAN": -0.08, "RPBE": -0.1, "PBEsol": -0.09}], "agreement": {"margin": 0.1, "all methods": {"on_each_member's_sign": {"agree": 1, "disagree": 0, "too_close_to_tell": 2}, "on_each_pair's_order": {"agree": 3, "disagree": 0}}, "RPBE against r²SCAN": {"on_each_member's_sign": {"agree": 1, "disagree": 0, "too_close_to_tell": 2}, "on_each_pair's_order": {"agree": 3, "disagree": 0}, "mean_difference": -0.0233, "mean_absolute_difference_as_percent_of_the_mean_size": 7.1, "mean_absolute_difference_in_changes_between_members_as_percent_of_their_mean_size": 5.6}, "PBEsol against r²SCAN": {"on_each_member's_sign": {"agree": 1, "disagree": 0, "too_close_to_tell": 2}, "on_each_pair's_order": {"agree": 3, "disagree": 0}, "mean_difference": -0.0233, "mean_absolute_difference_as_percent_of_the_mean_size": 7.1, "mean_absolute_difference_in_changes_between_members_as_percent_of_their_mean_size": 6.7}}}]}